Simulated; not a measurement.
{"formula": "Mg4Ag2ZnGa2", "space_group": "P-1", "property": "orbital make-up of the electronic states", "method": {"name": "r²SCAN, with Löwdin's projections of the states", "program": "our DFT code", "known_error": "In our tests on 61 crystals, our DFT code and VASP agreed within 0.05 eV on a centre and 1 point on a share nine times in ten, but another choice of orbitals often changes a share by 10 to 60% of itself, and typically moves a centre by 0.1 eV, or by 0.3 for an early metal's d and 0.7 for a metal's p."}, "notes": ["Our DFT code projects the states on free atoms' orbitals, made orthogonal by Löwdin's method, and our own script averages over energy, so counts and shares are approximate.", "A shell's centre is the mean energy of the middle 80% of its filled states, over all its element's atoms, and its marks are the means around their 10% and 90% points. Its count includes its share of the bonds, so a formally empty shell has one too.", "In our tests against measurement (in arXiv:1505.05245 and arXiv:2007.11150), r²SCAN put the d states of Zn and Cd 1.6 to 3.2 eV too high.", "Energies are from the Fermi level, and states are counted down to −12 eV, or −17 for Zn 3d, Ga 4s and Ga 4p. A shell may have gaps between its marks, so its centre is a mean and needn't be a level. Weight in a distant band can pull a mark far out, and the centre too.", "Densities of states are of both spins, and are converged to about 5%, except beside narrow peaks and in dips. Those at the Fermi level are averaged over about 0.1 eV, so beside a steep edge they take in its tail."], "caution": "Some of these results are doubtful; see the notes after them.", "structure": {"cell": {"a": 4.957, "b": 5.029, "c": 7.083, "alpha": 78.82, "beta": 74.71, "gamma": 81.95}, "sites": [["Mg", "2i", 0.1652, 0.5974, 0.7632], ["Mg", "2i", 0.2614, 0.7426, 0.3043], ["Ag", "2i", 0.4028, 0.2466, 0.089], ["Zn", "1a", 0, 0, 0], ["Ga", "2i", 0.3034, 0.1916, 0.503]], "relaxed_in": "r²SCAN", "starting_structure": "a calculated one from the Alexandria database"}, "values": {"filled_shells": {"Ag 4d": {"electrons_per_atom": 9.9, "centre_eV": -5.43, "lower_mark_eV": -6.2, "upper_mark_eV": -4.5}, "Zn 3d": {"electrons_per_atom": 10.0, "centre_eV": -7.6, "lower_mark_eV": -7.7, "upper_mark_eV": -7.3}, "Ga 4s": {"electrons_per_atom": 1.5, "centre_eV": -6.24, "lower_mark_eV": -8.9, "upper_mark_eV": -1.9}, "Ga 4p": {"electrons_per_atom": 3.1, "centre_eV": -2.84, "lower_mark_eV": -6.6, "upper_mark_eV": -0.6}}, "states_at_the_fermi_level_per_eV_per_atom": 0.24, "mean_states_per_eV_per_atom_in_ranges_from_the_fermi_level": {"−1.5 to 0 eV": 0.33, "−0.3 to 0 eV": 0.26, "0 to 0.3 eV": 0.22, "0 to 1.5 eV": 0.29}, "shares_at_the_fermi_level_percent": {"Ga 4p": 36, "Ga 4s": 4, "Ag 4d": 3, "the rest": 57}, "states_at_the_fermi_level_per_eV_per_atom_of_its_element": {"Ag 4d": 0.028, "Zn 3d": 0.003, "Ga 4s": 0.044, "Ga 4p": 0.4}}, "ground_state": {"method": "r²SCAN", "program": "our DFT code", "energy_above_hull_meV_per_atom": 81, "magnetic_order": "none"}, "notes_on_the_results": {"notes": ["Within 1.5 eV of the Fermi level the density of states, per eV and atom and averaged over about 0.1 eV, is highest (0.38) at the upper end of that range. Within 1.5 eV of the Fermi level it is lowest (0.22) at +0.15 eV.", "The rest of the states lies in shells that aren't named, such as most elements' outer s, or in no orbital, as between the atoms. At the Fermi level it is so large that the named shells are a poor description. Most metals' empty p shells aren't projected on, so their neighbours' counts and shares take in part of that weight."]}, "run_times": {"this_property": ["Our DFT code, r²SCAN single point with density of states (9 atoms, 336 k-points, 1,960-point k-mesh for the density of states): 90 s on 16 vCPUs (Intel Xeon)."]}}